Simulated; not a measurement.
{"formula": "HgWCl6", "space_group": "C2/m", "property": "electric field gradients and quadrupole couplings", "method": {"name": "r²SCAN+U+rVV10 (U = 3 eV on W)", "program": "dft", "known_error": "These runs use the DFT code's usual PAW data, as the ground state did."}, "notes": ["The gradients are for atoms at rest. Vzz is the tensor's principal value of largest size. A coupling is the size of eQVzz/h, for the isotope's tabulated quadrupole moment Q (Stone, IAEA, INDC(NDS)-0833, 2021). A site's number counts its element's sites in the structure's order.", "Spin–orbit coupling is left out, which can move the gradients at and beside Hg and W. In our tests it moved some heavy elements' by next to nothing, and Bi's in Bi₂Se₃ by over half.", "We haven't compared a gradient at Hg and W with measurement, so the known error doesn't cover it.", "The remaining notes are on the crystal's structure and ground state.", "In our tests on five chlorides and bromides, the gap in r²SCAN with a U was up to 1.5 eV too narrow."], "caution": "Some of these results are doubtful; see the notes after them.", "values": {"sites": {"Hg": {"Vzz_1e21_V_per_m2": 37.5, "asymmetry": 0.45, "Vzz_axis": "at 90° to its shortest bond (to Cl)", "isotope": "201Hg", "quadrupole_coupling_size_MHz": 351, "highest_NQR_line_MHz": 181}, "W": {"Vzz_1e21_V_per_m2": 44.2, "asymmetry": 0.0}, "Cl1": {"Vzz_1e21_V_per_m2": 11.5, "asymmetry": 0.03, "isotope": "35Cl", "quadrupole_coupling_size_MHz": 22.8, "highest_NQR_line_MHz": 11.4}, "Cl2": {"Vzz_1e21_V_per_m2": -10.5, "asymmetry": 0.91, "isotope": "35Cl", "quadrupole_coupling_size_MHz": 20.7, "highest_NQR_line_MHz": 11.7}}}, "structure": {"cell": {"a": 6.616, "b": 10.342, "c": 6.511, "beta": 109.54}, "sites": [["Hg", "2a", 0, 0, 0], ["W", "2d", 0, 0.5, 0.5], ["Cl", "4i", 0.2806, 0, 0.709], ["Cl", "8j", 0.2251, 0.3417, 0.7364]], "relaxed_in": "r²SCAN+U+rVV10 (U = 3 eV on W)", "starting_structure": "a calculated one from the Alexandria database"}, "ground_state": {"method": "r²SCAN+U+rVV10", "program": "dft", "energy_above_hull_meV_per_atom": 93, "magnetic_order": "none"}, "notes_on_the_results": {"notes": ["Where the asymmetry is near 1, Vzz's sign and axis say little.", "The remaining notes are on the crystal's structure and ground state.", "Started from a learned potential's guess instead, DFT relaxes the crystal into another form, with space group P-1 and 25.82 Å³ per atom, which is 71 meV per atom lower, and which the energy above the hull doesn't count."]}, "run_times": {"this_property": ["r²SCAN+U+rVV10 single point with electric field gradients (8 atoms, 192 k-points): 36 s on 4 vCPUs (Intel Xeon)."]}}